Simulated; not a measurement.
{"formula": "Na2ScPuO6", "space_group": "R-3", "property": "orbital make-up of the electronic states", "method": {"name": "r²SCAN+U (U = 1 eV on Pu), with Löwdin's projections of the states", "program": "dft", "known_error": "We haven't tested it with a U on an f shell, and without a U another choice of orbitals often changes a share by 10 to 60% of itself, and typically moves a centre by 0.1 eV, or by 0.3 for an early metal's d and 0.7 for a metal's p."}, "notes": ["The DFT code projects the states on free atoms' orbitals, made orthogonal by Löwdin's method, and our own script averages over energy, so counts and shares are approximate.", "A shell's centre is the mean energy of the middle 80% of its filled states, over all its element's atoms, and its marks are the means around their 10% and 90% points. Its count includes its share of the bonds, so a formally empty shell has one too.", "What a shell has below the lowest energy that is counted, as in the 2s bands of N, O and F, is left out, so its count can be short.", "Energies are from the valence-band top, and states are counted down to −12 eV. A shell may have gaps between its marks, so its centre is a mean and needn't be a level. Weight in a distant band can pull a mark far out, and the centre too.", "The U lowers the filled states of the shell that it acts on and raises the empty ones, so these figures depend on its size.", "In reality the 5f states of Pu are much changed by spin–orbit coupling and by correlation, which are left out, so their figures are only a rough guide.", "The shares of the highest filled and the lowest empty state are means over any states that are degenerate with them. Those within 0.3 eV can differ, since a flatter band nearby can outweigh that state.", "The rest of the states lies in shells that aren't named, such as most elements' outer s, or in no orbital, as between the atoms. Most metals' empty p shells aren't projected on, so their neighbours' counts and shares take in part of that weight.", "The d shells of Sc and Pu are wide enough to take in part of the neighbours' states, so their weight in the filled states can be too high.", "The remaining notes are on the crystal's structure and ground state.", "With spin–orbit coupling a gap in r²SCAN+U is usually too narrow, so it needn't be nearer the real one than the gap without.", "r²SCAN+U can choose the wrong magnetic order, or give one to a crystal that really has none."], "caution": "The crystal's structure or ground state is in some doubt; see the notes after the results.", "structure": {"cell": {"a": 5.623, "c": 13.896}, "sites": [["Na", "6c", 0, 0, 0.2533], ["Sc", "3a", 0, 0, 0], ["Pu", "3b", 0, 0, 0.5], ["O", "18f", 0.0105, 0.424, 0.2488]], "relaxed_in": "r²SCAN+U (U = 1 eV on Pu)", "starting_structure": "a calculated one from the Alexandria database"}, "values": {"filled_shells": {"Sc 3d": {"electrons_per_atom": 1.2, "centre_eV": -2.45, "lower_mark_eV": -3.7, "upper_mark_eV": -0.8}, "Pu 6d": {"electrons_per_atom": 1.7, "centre_eV": -3.17, "lower_mark_eV": -3.8, "upper_mark_eV": -2.1}, "Pu 5f": {"electrons_per_atom": 4.7, "centre_eV": -1.83, "lower_mark_eV": -3.0, "upper_mark_eV": -0.8}, "O 2p": {"electrons_per_atom": 4.7, "centre_eV": -1.89, "lower_mark_eV": -3.6, "upper_mark_eV": -0.3}}, "shares_within_0.3_eV_of_the_valence_band_top_percent": {"O 2p": 89, "Pu 5f": 5, "Sc 3d": 1, "the rest": 5}, "shares_within_0.3_eV_of_the_conduction_band_bottom_percent": {"Pu 5f": 76, "O 2p": 19, "Sc 3d": 3, "the rest": 3}, "shares_of_the_highest_filled_state_percent": {"O 2p": 90, "Pu 5f": 4, "the rest": 5}, "shares_of_the_lowest_empty_state_percent": {"Pu 5f": 79, "O 2p": 13, "Sc 3d": 6, "the rest": 2}}, "ground_state": {"method": "r²SCAN+U", "program": "dft", "energy_above_hull_meV_per_atom": 50, "magnetic_order": "antiferromagnetic"}, "notes_on_the_results": {"notes": ["The remaining notes are on the crystal's structure and ground state.", "The ground state's moments on plutonium are the spins alone, without the orbital moments that spin–orbit coupling brings. The real moments on plutonium, and their order, may be quite different, or they may vanish.", "The electrons with a U may settle in several states, and this is the lowest that a search found in this cell."]}, "run_times": {"this_property": ["r²SCAN+U single point with density of states (20 atoms, 90 k-points, 864-point k-mesh for the density of states, spin-polarised): 2.5 min on 16 vCPUs (Intel Xeon)."]}}